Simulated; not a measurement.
{"film": "amorphous In–Ga–Zn oxide (In:Ga:Zn = 1:3:2)", "defect": "one added H", "method": "Plane-wave PAW DFT in VASP 6.6.1, with the potentials In_d, Ga_d_GW, Zn, O and H, at 450 eV, in a periodic amorphous cell of about 72 metal atoms, made self-consistent at the one k-point (¼, ¼, ¼). Each run begins with a rough one in PBEsol, which in a charged cell gives a BRMIX warning, as it starts from neutral atoms. Every run is a single point at a structure that r²SCAN relaxed in our DFT code, in a cell that a learned potential had quenched. A defect's structure is a minimum from a search about one site. It needn't be the lowest there, nor its charge the stable one. The cell has one defect for about 100 O, and a uniform background cancels any charge. Its O are matched to the perfect film's by the least movement, which also names any vacant site, and a distance from the defect is from the nearest of that site and its H. r²SCAN and LAK are meta-GGAs, and HSE06 is a screened hybrid. A quadrupole coupling, as NMR sees it, is C_Q = eQV_zz/h, where V_zz is the largest principal value in size of the electric field gradient at the nucleus, with the atoms at rest and no spin. η is that tensor's asymmetry, from 0 to 1, and near 1 the sign of C_Q means little. Q is 2.85783 for ²H, −25.58 for ¹⁷O, 772 for ¹¹⁵In, 107 for ⁷¹Ga and 122 for ⁶⁷Zn, in mb (Pyykkö, Mol. Phys. 116, 1328, 2018), the last good to 8%. The cores are frozen, so their polarisation is left out. The atoms described are any H, any hydroxyl's O, the nearest metal to any H on metal and, where electrons are trapped, the nearby metal or pair of metals whose spheres gain most s electrons in r²SCAN. Beside an H, those must also match the metals that hold the electrons in our DFT code. If that leaves no O or no metal, the most changed one is added, which is that within 4 Å whose 1s level the defect moves most, up or down. In, Ga and Zn count as bonded to O within 2.65, 2.35 and 2.5 Å, and to H within 2.45, 2.2 and 2.25, and H to O within 1.3.", "film's_making": "The film is modelled by 8 cubic, periodic and stoichiometric cells of 168 atoms, with no surface and no hydrogen of their own. A learned potential cooled each from a melt, at 10 K/ps from 1,900 to 700 K, at no pressure. r²SCAN relaxed the cells to zero pressure, though a cube keeps a shear stress of about 1 GPa, and aged them: it put a vacancy (neutral, and +2) or a proton at each O, or a hydride beside each metal atom, relaxed, undid that and relaxed again, and kept any form that was over 0.04 eV lower with no O–O or metal–metal bond. A wider search can still find lower ones. A sputtered or ALD film isn't made so, and its structure may differ.", "known_errors": "Against PySCF's r²SCAN with all electrons in 11 small molecules, the gradients at In, Ga and Zn were on average 10 to 12% too small with the usual potentials, and 2 to 4% with semicore ones, which free the next s and p shells. With either they were about 4% too small at O, and 3% too large at H. In four cells of amorphous InGaZnO₄, semicore potentials raised In's by 10%, Ga's by 9% and Zn's by 4%. No value here is corrected for that. In five defects' cells with the usual potentials, a cutoff of 600 eV or four k-points moved an element's in r²SCAN by under 1% on average. No larger cell was tried, and no second code has repeated a film.", "lab_check": "Against seven measured couplings of Zn, Ga and O in crystalline oxides and hydroxides, r²SCAN's median miss was 20%, which misses our bar of 15%, LAK's 20% and HSE06's 18%. r²SCAN's were 20 to 26% too small at three Ga, 43% at the one Zn, and up to 17% too large at three O. With semicore potentials, which we tried afterwards, its median miss was 18%. We found none at In or H, or in a film.", "series": "Quadrupole couplings: added H atoms in amorphous In–Ga–Zn oxide (In:Ga:Zn = 1:3:2)", "cell": {"name": "cell 7, site 80", "atoms_with_no_defect": "In12 Ga36 Zn24 O96", "side_Å": 12.93, "film's_density_g/cm³": 5.48}, "charge": "+1", "hydrogen_is": "a hydroxyl", "atoms_within_4_Å_of_the_defect_or_described_below,_by_their_numbers_in_this_cell,_xyz_in_Å": "H 168: 0.00 0.00 0.00; O 86: 0.69 0.73 0.07; O 113: -1.17 -1.12 0.29; Ga 23: -0.13 2.39 0.37; In 6: 2.32 0.36 -1.27; In 9: -0.48 -1.29 2.31; O 80: 2.27 -1.65 -0.75; Ga 44: -1.40 -2.47 -0.95; O 100: 0.93 0.39 -2.90; O 125: 1.14 -0.08 2.92; O 123: -1.11 2.87 -1.13; Zn 64: -3.20 -0.77 0.07; O 144: -0.65 2.48 2.08; Zn 54: 2.72 0.66 2.00; O 137: 0.92 -2.85 1.70; O 153: -0.55 -2.38 -2.55; Ga 16: 2.52 -2.48 0.90; O 97: -2.21 -0.26 2.91; O 161: -3.50 1.07 -0.61; Ga 29: -2.56 2.00 -1.89; Ga 35: 0.45 -1.24 -3.57; O 106: 3.56 1.35 0.23; O 158: 1.20 3.64 -0.08; O 134: -1.83 1.12 -3.28", "nuclei": [{"nucleus": "²H of atom 168", "is": "a hydroxyl's H", "neighbours_(and_how_many_O_each_metal_has)": "nearest O at 1.007 and 1.65 Å; its O has Ga at 1.88 Å (4 O), In at 2.14 Å (5 O)", "C_Q_MHz": {"r²SCAN": 0.177, "LAK": 0.175, "HSE06": 0.176}, "η": {"r²SCAN": 0.08, "LAK": 0.08, "HSE06": 0.08}}, {"nucleus": "¹⁷O of atom 86", "is": "a hydroxyl's O", "neighbours_(and_how_many_O_each_metal_has)": "Ga at 1.88 Å (4 O), In at 2.14 Å (5 O); H at 1.007 Å", "from_the_defect_Å": 1.01, "in_the_perfect_film": "Ga at 1.82 Å (4 O), Zn at 2.04 Å (4 O), In at 2.07 Å (5 O)", "moved_from_there_Å": 0.39, "in_the_perfect_film_in_r²SCAN": {"C_Q_MHz": 3.9, "η": 0.9}, "C_Q_MHz": {"r²SCAN": 5.86, "LAK": 5.69, "HSE06": 6.02}, "η": {"r²SCAN": 0.56, "LAK": 0.68, "HSE06": 0.54}}, {"nucleus": "⁶⁷Zn of atom 54", "is": "the most changed metal within 4 Å", "neighbours": "O at 1.97, 2.04, 2.08 and 2.16 Å; nearest metal Ga at 3.15 Å", "from_the_defect_Å": 3.43, "in_the_perfect_film": "O at 1.95, 2.02, 2.04 and 2.15 Å; nearest metal In at 3.08 Å", "moved_from_there_Å": 0.44, "in_the_perfect_film_in_r²SCAN": {"C_Q_MHz": 21.5, "η": 0.89}, "C_Q_MHz": {"r²SCAN": 34.3, "LAK": 35.1, "HSE06": 34.5}, "η": {"r²SCAN": 0.4, "LAK": 0.4, "HSE06": 0.42}}], "other_atoms_within_4_Å": {"columns": "the atom (and its neighbours), its distance from the defect in Å, C_Q in MHz in the perfect film in r²SCAN, the same here in r²SCAN, LAK and HSE06, and η here in r²SCAN", "rows": ["O 113 (InGaZn) 1.65 4.29 -3.09 -2.86 -3.27 0.73", "Ga 23 (4 O) 2.42 20.4 -20.4 -20.5 -21.5 0.47", "In 6 (5 O) 2.67 -223 -171 -168 -179 0.91", "In 9 (5 O) 2.69 211 157 156 166 0.71", "O 80 (In2Ga) 2.91 5.26 5.02 4.55 5.34 0.20", "Ga 44 (4 O) 3.00 14.1 -7.2 -7.3 -7.6 0.87", "O 100 (InGa2) 3.07 5.65 5.64 5.19 5.89 0.36", "O 125 (InGaZn) 3.14 5.99 6.12 5.78 6.31 0.28", "O 123 (Ga2Zn) 3.28 5.31 5.16 4.92 5.31 0.44", "Zn 64 (4 O) 3.30 14.9 17.5 17.9 17.8 0.55", "O 144 (GaZn2) 3.30 4.68 5.28 4.97 5.41 0.79", "O 137 (In2Ga) 3.45 4.71 3.64 3.32 3.89 0.94", "O 153 (Ga2Zn) 3.53 5.78 5.79 5.47 5.95 0.68", "Ga 16 (4 O) 3.65 17.1 14.1 14.2 14.6 0.24", "O 97 (InGaZn) 3.66 5.30 5.19 4.79 5.41 0.62", "O 161 (Ga2Zn) 3.71 5.66 5.50 5.05 5.73 0.44", "Ga 29 (4 O) 3.76 -11.2 -11.3 -11.2 -11.7 0.20", "Ga 35 (4 O) 3.81 11.2 11.6 11.6 12.0 0.23", "O 106 (In2GaZn) 3.81 -2.77 -3.06 -2.96 -3.18 0.55", "O 158 (InGaZn) 3.83 -3.96 -4.33 -4.08 -4.57 1.00", "O 134 (Ga2Zn) 3.92 5.72 5.74 5.33 5.95 0.29"]}, "run_times": ["r²SCAN ground state, with core levels and field gradients, in VASP, 2 runs (168 to 169 atoms): 759 to 778 s each on 16 vCPUs (AMD EPYC, Intel Xeon).", "LAK ground state, with core levels and field gradients, in VASP (169 atoms): 831 s on 16 vCPUs (AMD EPYC).", "HSE06 ground state, with core levels and field gradients, in VASP (169 atoms): 3,423 s on 16 vCPUs (Intel Xeon)."]}